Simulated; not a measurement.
{"formula": "K2Al2Sb3", "space_group": "P2_1/c", "property": "relaxed structure and formation energy", "method": {"name": "r²SCAN+rVV10", "program": "dft"}, "notes": ["A learned potential took the relaxation's first steps, and DFT finished it. No distortion of lower symmetry was looked for, except any that an order of spins or orbitals brings, so the crystal may be unstable against one.", "The values with spin–orbit coupling rest on a further run, with no atom moved. All the others leave it out.", "The hull is built from a list of measured and predicted phases of these elements, in the same method. Most of those were relaxed by a learned potential and then loosely by DFT, which in a few left the potential's cell as it was.", "A label such as K1 counts that element's sites, in the structure's order.", "The formation energy is relative to bcc K, fcc Al and rhombohedral Sb.", "Our list of phases has no other structure of this formula, so none was compared.", "Without spin–orbit coupling, a narrow gap in r²SCAN+rVV10 of a compound of Sb, Te, Hg or Tl can be too wide as well as too narrow."], "values": {"formation_energy_eV_per_atom": -0.488, "energy_above_hull_meV_per_atom": 0, "cohesive_energy_eV_per_atom": 3.02, "band_gap_eV": 1.15, "gap_is_direct": false, "least_direct_gap_eV": 1.4, "density_g_per_cm3": 3.74, "volume_Å3_per_atom": 31.53, "magnetic_order": "none", "formation_energy_with_spin_orbit_eV_per_atom": -0.487, "band_gap_with_spin_orbit_eV": 1.05, "least_direct_gap_with_spin_orbit_eV": 1.28, "dimensions_of_bonding": 3, "is_polar": false, "nearest_neighbours_Å": {"Al–Sb": 2.66, "K–Sb": 3.37, "K–Al": 3.44}, "neighbours": {"K1": "7 Sb at 3.37 to 4.03 Å, 2 Al at 3.47 and 3.53 Å and 3 K (1 at 3.83, 1 at 4.05 and 1 at 4.16 Å)", "K2": "6 Sb at 3.43 to 3.80 Å, 1 Al at 3.73 Å and 3 K (1 at 4.05, 1 at 4.16 and 1 at 4.31 Å)", "K3": "6 Sb at 3.45 to 3.70 Å, 1 Al at 3.67 Å and 3 K (1 at 4.06, 1 at 4.12 and 1 at 4.17 Å)", "K4": "2 Al at 3.44 and 3.55 Å, 7 Sb at 3.54 to 4.10 Å and 4 K at 4.06 to 4.31 Å [1 more Al at 4.17 Å]", "Al1": "4 Sb at 2.71 to 2.76 Å, 1 Al at 3.40 Å and 2 K at 3.47 and 3.53 Å", "Al2 and Al3": "4 Sb at 2.66 to 2.78 Å, 1 Al at 3.38 to 3.40 Å and 1 K at 3.67 to 3.73 Å", "Al4": "4 Sb (2 at 2.70 and 2 at 2.71 Å), 1 Al at 3.38 Å and 2 K at 3.44 and 3.55 Å", "Sb1 and Sb6": "3 Al at 2.70 to 2.74 Å and 5 K at 3.51 to 4.10 Å", "Sb2 and Sb5": "3 Al at 2.66 to 2.78 Å and 4 K at 3.38 to 3.99 Å", "Sb3 and Sb4": "2 Al at 2.68 to 2.76 Å, 1 Sb at 2.89 Å and 4 K at 3.37 to 3.80 Å"}, "lowest_mixture_of_other_formulas": [{"formula": "K3Al2Sb3", "space_group": "Cmcm", "share_of_atoms": 0.714, "formation_energy_eV_per_atom": -0.523, "structure_is_by_analogy": true}, {"formula": "AlSb", "space_group": "F-43m", "share_of_atoms": 0.179, "formation_energy_eV_per_atom": -0.238, "structure_is_from": "the Materials Project"}, {"formula": "KAlSb4", "space_group": "Pnma", "share_of_atoms": 0.107, "formation_energy_eV_per_atom": -0.305, "structure_is_from": "the Materials Project"}], "energy_above_that_mixture_meV_per_atom": -39}, "measured": ["Measured at 293 K: a = 14.720 Å, b = 7.230 Å, c = 16.640 Å and β = 90.60° (Revue de Chimie Minerale 21, 282, 1984; COD 1518053). The relaxed volume is 0.3% smaller. In the measured cell, the relaxed fractional coordinates put every atom within 0.04 Å of its measured place.", "Measured: volume 31.62 Å³/atom (293 K, diffraction)."], "structure": {"cell": {"a": 14.762, "b": 7.232, "c": 16.541, "beta": 90.58}, "sites": [["K", "4e", 0.0574, 0.0534, 0.1017], ["K", "4e", 0.1504, 0.5449, 0.019], ["K", "4e", 0.3598, 0.0293, 0.0084], ["K", "4e", 0.4253, 0.5336, 0.1086], ["Al", "4e", 0.0946, 0.738, 0.2618], ["Al", "4e", 0.187, 0.2184, 0.328], ["Al", "4e", 0.3157, 0.7344, 0.3225], ["Al", "4e", 0.4057, 0.2118, 0.2695], ["Sb", "4e", 0.0246, 0.0428, 0.3334], ["Sb", "4e", 0.1712, 0.5572, 0.3891], ["Sb", "4e", 0.2473, 0.6748, 0.6749], ["Sb", "4e", 0.2527, 0.2242, 0.1776], ["Sb", "4e", 0.3358, 0.0514, 0.4026], ["Sb", "4e", 0.4718, 0.5375, 0.3246]], "relaxed_in": "r²SCAN+rVV10", "before_relaxation": {"source": "a measured one from the Crystallography Open Database", "space_group": "P2_1/c", "cell": {"a": 14.72, "b": 7.23, "c": 16.64, "beta": 90.6}, "sites": [["K", "4e", 0.0584, 0.0514, 0.0998], ["K", "4e", 0.1495, 0.5475, 0.019], ["K", "4e", 0.3595, 0.0278, 0.0087], ["K", "4e", 0.4251, 0.5332, 0.1075], ["Al", "4e", 0.0946, 0.7352, 0.2618], ["Al", "4e", 0.1863, 0.2173, 0.3275], ["Al", "4e", 0.3161, 0.7348, 0.3213], ["Al", "4e", 0.4058, 0.2097, 0.2694], ["Sb", "4e", 0.0243, 0.041, 0.3325], ["Sb", "4e", 0.1708, 0.5559, 0.3879], ["Sb", "4e", 0.2469, 0.6747, 0.6755], ["Sb", "4e", 0.2524, 0.223, 0.1782], ["Sb", "4e", 0.3352, 0.0502, 0.401], ["Sb", "4e", 0.4715, 0.5356, 0.3239]]}}, "notes_on_the_results": {"notes": ["The relaxed crystal is itself among the listed phases, one from the Materials Project, and the Materials Project or the COD lists a sample in its space group.", "No moments survive from a start with parallel spins.", "The band gap is indirect, from Γ to the zone-boundary point k = (0, 0.5, 0). The least direct gap lies at a point near k = (0, 0.48, 0.08). Here k is in the reciprocal axes of the conventional cell."], "on_the_method": {"known_error": "On compounds with a large volume per atom in our tests, it missed measured formation enthalpies by 0.06 eV per atom and volumes by 1.7% on average. Its competing phases and elements may have used any of our builds. Put on one zero, their energies agreed within 0.13 meV per atom in nine of ten, but about one magnetic run in fifty ended in another state."}}, "run_times": {"relaxation_and_ground_state": ["The learned potential PET-MAD, first guess at the structure, which DFT may not use (56 atoms): 9 s on 4 vCPUs (AMD EPYC).", "r²SCAN+rVV10 single point, 3 runs (56 atoms): from 17 s (4 k-points) to 43 s (24 k-points) on 16 vCPUs (Intel Xeon), summing to 97 s.", "r²SCAN+rVV10 relaxation (56 atoms, 6 k-points, 6 steps): 37 s on 16 vCPUs (Intel Xeon).", "r²SCAN+rVV10 single point with band energies, 3 runs (56 atoms, 6 k-points): from 18 s (bands at 8 k-points) to 66 s (bands at 35 k-points) on 16 vCPUs (Intel Xeon), summing to 2.1 min.", "r²SCAN+rVV10+SOC single point with band energies (56 atoms, 4 k-points, bands at 15 k-points): 1.8 min on 16 vCPUs (Intel Xeon).", "Together these used 99 vCPU-minutes."]}}